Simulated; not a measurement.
{"formula": "ZnInGa2", "space_group": "P4/mmm", "property": "plasma frequency and Fermi velocity", "method": {"name": "r²SCAN", "program": "The DFT code and BoltzTraP2 26.3.1", "known_error": "In our tests on 28 metals, its plasma frequencies missed the measured ones by 13% in the median and were mostly too high, most of all in the magnets Fe and FeSn, at 1.7 and 2.6 times the measured."}, "notes": ["BoltzTraP2 interpolated the bands from 1536 irreducible k-points. The sums over the Fermi surface are at 300 K, without spin–orbit coupling. The plasma frequency is Drude's, unscreened. All electrons are taken to have one mean free path λ, which isn't calculated. Correlations that make electrons heavier are left out."], "caution": "The crystal's structure or ground state is in some doubt; see the notes after the results.", "structure": {"cell": {"a": 3.03, "c": 8.349}, "sites": [["Zn", "1a", 0, 0, 0], ["In", "1b", 0, 0, 0.5], ["Ga", "2h", 0.5, 0.5, 0.2139]], "relaxed_in": "r²SCAN", "starting_structure": "a calculated one from the Alexandria database"}, "values": {"plasma_frequency_eV": 9.93, "rms_fermi_velocity_1e5_m_per_s": 14.9, "resistivity_times_mean_free_path_1e-16_ohm_m2": 7.75, "lowest_plasma_frequency_eV": 9.35, "highest_plasma_frequency_eV": 10.21, "resistivity_times_mean_free_path_along_best_axis_1e-16_ohm_m2": 7.46, "resistivity_times_mean_free_path_along_worst_axis_1e-16_ohm_m2": 8.42}, "ground_state": {"method": "r²SCAN", "program": "dft", "energy_above_hull_meV_per_atom": 128, "magnetic_order": "none"}, "notes_on_the_results": {"notes": ["The plasma frequency is 10.21 eV in the ab plane and 9.35 along c, with a root mean square of 9.93. On their own k-mesh, these sums have 0.33 states per eV and atom at the Fermi level.", "The resistivity times λ is 7.46 × 10⁻¹⁶ Ω m² in the ab plane and 8.42 along c, with a harmonic mean of 7.75.", "The remaining notes are on the crystal's structure and ground state.", "The crystal's relaxation moved far from the starting structure."]}, "run_times": {"this_property": ["r²SCAN single point with band energies, 6 runs (4 atoms, 588 k-points): from 16 s (bands at 320 k-points) to 35 s (bands at 612 k-points) on 4 vCPUs (Intel Xeon), summing to 2.1 min.", "r²SCAN single point with band energies (4 atoms, 588 k-points, bands at 1,536 k-points): 9 s on 16 vCPUs (Intel Xeon).", "BoltzTraP2, band interpolation and Boltzmann transport, 4 runs (4 atoms, 6 bands): from 6 s (252 irreducible k-points) to 23 s (1,536 irreducible k-points) on 4 vCPUs (AMD EPYC), summing to 49 s.", "Together these used 14 vCPU-minutes."]}}